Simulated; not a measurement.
{"molecule": "SiH3F", "what": "The cross section and rate for the ionisation of fluorosilane by electrons, with its polarisability, in the gas", "formula": "H3FSi", "about": "Each species is calculated as one molecule in vacuum, in its lowest form found. Molecules are chosen to fill series, and some have never been made.", "series": ["The ions of MH3F, in the gas", "The ions of SiFX3, in the gas", "The ions of SiH3X, in the gas", "The ions of SiHₙF, in the gas", "The ions of SiH₄₋ₙFₙ, in the gas"], "method": {"structure": "The lowest form found of the neutral, a singlet, from starts that the learned potential OrbMol-v2 proposed. It was relaxed in ωB97X-D3(BJ), in PySCF.", "cross_section": "The binary-encounter-Bethe (BEB) model of Kim and Rudd (Phys. Rev. A 50, 3954), a formula with no fitted constant, on the binding and kinetic energies of Hartree–Fock orbitals from PySCF 2.15.1. Those are in def2-TZVP. The level with the largest share (96%) of the orbital that ωB97X-D3(BJ)'s ion lacks is moved to ωB97M-V's vertical ionisation energy, as is any that lies above that, and the others keep Hartree–Fock's energies, which are often too deep. The rates depend strongly on those levels, so they're rougher than the peak. It's the total over all the ions that a collision gives, but leaves out excitation followed by autoionisation. Orbitals of like energies are listed together. Atoms beyond Ne have that basis uncontracted, and SBKJC core potentials, after Huo and Kim (Chem. Phys. Lett. 319, 576). Ionisation from those cores is left out.", "on_G₀W₀'s_levels": "The same sum, on ωB97X-D3(BJ)'s orbitals in that basis, with their binding energies from PySCF's G₀W₀ (density-fitted, by analytic continuation), and with no level moved. Each estimates a band of the photoelectron spectrum, without spin–orbit coupling, though beyond about 20 eV a real band often breaks up into satellites. Levels that DFT puts deeper than 40 eV only keep DFT's energies, and are marked so. A level's make-up is Löwdin's, in the free atoms' orbitals.", "dipole_and_polarisability": "ωB97M-V without its VV10 term, in PySCF, with all electrons in x2c-TZVPPall and diffuse functions. The polarisability is the electronic part alone, from the dipole in small static fields."}, "checks_against_measurements": ["On 13 measured peak cross sections of main-group molecules (etchants, CO2 and halides of Si, Ga, Ge and Sn), BEB on Hartree–Fock's levels is off by a mean of 1.54 Å² (20.6%), and it misses the limits that were set beforehand (20% in values, 50% in their differences, and 85% of those with the right sign). Its mean signed error is -9.8%, and its largest is 3.71 Å². Its differences between related molecules are 38% off, and 10 of the 11 that are clearly not zero have the right sign. On those 13, BEB on G₀W₀'s levels is off by 22.7%, and misses the limits too. On 7 more (alcohols, oxides of nitrogen and C2H2), which are too few to judge, the two are off by 12.5% and 20.6%, or 16.1% and 19.5% with a rough value for SiMe4.", "The rates, and the cross sections away from the peak, aren't checked.", "On 240 measured photoelectron bands up to 20 eV, of 50 small closed-shell molecules with no metal (matched in order), G₀W₀ is off by a mean of 0.24 eV (1.6%) and at most 1.0 eV, which passes the limit of 3% that was set beforehand. On 58 measured first bands of closed shells, many with heavy atoms, G₀W₀ is off by a mean of 0.15 eV (1.3%) and at most 0.5 eV, which passes the limit of 3% that was set beforehand. Radicals' aren't checked.", "On 16 measured polarisabilities (of hydrides, halides, three metallocenes and OsO4), ωB97M-V is off by a mean of 0.31 Å³ (3.6%), which passes the limit of 6% that was set beforehand, as do its trends. Its mean signed error is -2.2%, and its largest is 0.93 Å³. Its differences between related molecules are 11% off, and 23 of the 23 that are clearly not zero have the right sign."], "vertical_ionisation_energy_eV": {"ωB97M-V": 12.65, "PBE0-D3(BJ)": 12.47, "r²SCAN-D4": 12.28, "B2GP-PLYP-D3(BJ)": 12.7, "CCSD(T)": 12.86}, "Hartree–Fock_orbitals_[binding_eV,kinetic_eV,electrons]": [[13.4, 20.8, 4, "moved to the ionisation energy"], [17.4, 41.4, 2], [18.1, 76.3, 4], [21.1, 47.9, 2], [43.1, 102.5, 2], [715.2, 1013.4, 2]], "BEB_cross_section_Å²": {"15 eV": 0.44, "20 eV": 1.41, "30 eV": 3.11, "50 eV": 4.49, "70 eV": 4.84, "100 eV": 4.79, "200 eV": 3.9, "500 eV": 2.35, "1000 eV": 1.44}, "its_peak": {"eV": 79, "Å²": 4.87}, "BEB_rate_coefficient_for_Maxwellian_electrons_m³_per_s": {"kT = 2 eV": {"value": 5.3e-17, "with_the_methods'_highest_and_lowest_ionisation_energies": [4.6e-17, 6.6e-17]}, "kT = 3 eV": {"value": 6e-16, "with_the_methods'_highest_and_lowest_ionisation_energies": [5.4e-16, 7e-16]}, "kT = 5 eV": {"value": 4.9e-15, "with_the_methods'_highest_and_lowest_ionisation_energies": [4.6e-15, 5.4e-15]}, "kT = 10 eV": {"value": 3e-14, "with_the_methods'_highest_and_lowest_ionisation_energies": [2.9e-14, 3.2e-14]}}, "on_G₀W₀'s_levels": {"G₀W₀_levels_[binding_eV,kinetic_eV,electrons,make-up]": [[13.0, 27.5, 4, "57% H 1s, 24% Si 3p"], [16.3, 55.9, 2, "57% F 2p, 24% H 1s"], [16.3, 70.0, 4, "81% F 2p"], [19.5, 35.1, 2, "34% Si 3s, 33% F 2p"], [37.3, 102.7, 2, "87% F 2s"], [673.6, 1012.9, 2, "100% F 1s", "DFT's"]], "BEB_cross_section_Å²": {"15 eV": 0.308, "20 eV": 1.33, "30 eV": 3.09, "50 eV": 4.57, "70 eV": 4.98, "100 eV": 4.97, "200 eV": 4.08, "500 eV": 2.47, "1000 eV": 1.52}, "its_peak": {"eV": 82, "Å²": 5.03}, "BEB_rate_coefficient_for_Maxwellian_electrons_m³_per_s": {"kT = 2 eV": 4.1e-17, "kT = 3 eV": 5.1e-16, "kT = 5 eV": 4.6e-15, "kT = 10 eV": 2.9e-14}, "agreement": "Its first level, at 12.99 eV, is 3% above ωB97M-V's vertical ionisation energy without its spin–orbit shift. Its peak is 3% above that on Hartree–Fock's levels, and its rate at kT = 3 eV is 14% below theirs."}, "in_ωB97M-V": {"dipole_moment_D": 1.3, "mean_polarisability_Å³": 4.18}, "atoms_in_ωB97X-D3(BJ)_Å": "Si 0.000 0.000 0.000; H 0.004 1.118 -0.969; H -0.948 0.271 1.103; H 1.361 -0.236 0.529; F -0.481 -1.327 -0.765", "run_times": ["ωB97X-D3(BJ) relaxations of a neutral species, with its vibrations, and its single points in four functionals and with spin–orbit coupling, and its ions at that structure, its Hartree–Fock orbitals and its dipole in small fields, in PySCF (5 atoms): 67 s on 4 vCPUs (AMD EPYC).", "ωB97X-D3(BJ) single points of a neutral and its cation, with the neutral's Hartree–Fock orbitals and G0W0 levels, in PySCF (5 atoms): 11 s on 4 vCPUs (AMD EPYC)."]}